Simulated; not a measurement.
{"formula": "NbPd3Pt4", "space_group": "I4/mmm", "property": "plasma frequency and Fermi velocity", "method": {"name": "r²SCAN", "program": "The DFT code and BoltzTraP2 26.3.1", "known_error": "In our tests on 28 metals, its plasma frequencies missed the measured ones by 13% in the median and were mostly too high, most of all in the magnets Fe and FeSn, at 1.7 and 2.6 times the measured."}, "notes": ["BoltzTraP2 interpolated the bands from 7560 irreducible k-points. The sums over the Fermi surface are at 300 K, without spin–orbit coupling. The plasma frequency is Drude's, unscreened. All electrons are taken to have one mean free path λ, which isn't calculated. Correlations that make electrons heavier are left out."], "values": {"plasma_frequency_eV": 3.98, "rms_fermi_velocity_1e5_m_per_s": 3.78, "resistivity_times_mean_free_path_1e-16_ohm_m2": 13.3, "lowest_plasma_frequency_eV": 3.0, "highest_plasma_frequency_eV": 4.39, "resistivity_times_mean_free_path_along_best_axis_1e-16_ohm_m2": 11.3, "resistivity_times_mean_free_path_along_worst_axis_1e-16_ohm_m2": 20.8}, "structure": {"cell": {"a": 3.949, "c": 15.73}, "sites": [["Nb", "2a", 0, 0, 0], ["Pd", "2b", 0, 0, 0.5], ["Pd", "4e", 0, 0, 0.2523], ["Pt", "8g", 0, 0.5, 0.1213]], "relaxed_in": "r²SCAN", "starting_structure": "a calculated one from the Alexandria database"}, "ground_state": {"method": "r²SCAN", "program": "dft", "energy_above_hull_meV_per_atom": 8, "magnetic_order": "none"}, "notes_on_the_results": {"notes": ["The plasma frequency is 4.39 eV in the ab plane and 3.00 along c, with a root mean square of 3.98. On their own k-mesh, these sums have 0.65 states per eV and atom at the Fermi level.", "The resistivity times λ is 11.3 × 10⁻¹⁶ Ω m² in the ab plane and 20.8 along c, with a harmonic mean of 13.3."]}, "run_times": {"this_property": ["r²SCAN single point with band energies, 2 runs (8 atoms, 400 k-points): 8 s (bands at 65 k-points) and 12 s (bands at 161 k-points) on 4 vCPUs (AMD EPYC).", "r²SCAN single point with band energies, 17 runs (8 atoms, 400 k-points): from 7 s to 25 s (both of those: bands at 320 k-points) on 16 vCPUs, summing to 4.0 min.", "BoltzTraP2, band interpolation and Boltzmann transport, 5 runs (8 atoms, 9 bands): from 5 s (65 irreducible k-points) to 52 s (2,669 irreducible k-points) on 4 vCPUs (Intel Xeon), summing to 79 s.", "BoltzTraP2, band interpolation and Boltzmann transport (8 atoms, 9 bands, 7,560 irreducible k-points): 4.3 min on 32 vCPUs (Intel Xeon).", "Together these used 3.5 vCPU-hours."]}}